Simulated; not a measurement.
{"formula": "TiOF2", "space_group": "C222_1", "property": "effective masses", "method": {"name": "r²SCAN+rVV10 without spin–orbit coupling or phonons, as the bare bands' conductivity masses, averaged over each edge's carriers at 300 K", "program": "The DFT code and BoltzTraP2 26.3.1"}, "notes": ["A carrier's mass is the harmonic mean over directions.", "The distance to the next band is the least at one k-point, among the states within 0.1 eV of the edge.", "Coordinates of k are in the reciprocal axes of the conventional cell.", "The remaining notes are on the crystal's structure and ground state.", "In a wide-gap oxide of Ti, V, Nb, Ta, Mo or W, the gap in r²SCAN+rVV10 is typically 0 to 15% below the measured edge of absorption, by our tests."], "caution": "Some of these results are doubtful; see the notes after them.", "values": {"electron_mass_mₑ": 8.7, "electron_masses_by_direction_mₑ": {"along a": 6.2, "along c": 7.1, "along b": 24}, "electron_density_of_states_mass_mₑ": 20, "effective_density_of_conduction_states_at_300_K_per_cm3": 2.2e+21, "conduction_bottom_at": "zone-boundary point k = (0.5, 0.5, 0)", "distance_to_the_next_conduction_band_eV": 0.0, "hole_mass_mₑ": 8.5, "hole_masses_by_direction_mₑ": {"along c": 4.0, "along a": 17, "along b": 21}, "hole_density_of_states_mass_mₑ": 15, "effective_density_of_valence_states_at_300_K_per_cm3": 1.5e+21, "valence_top_at": "near k = (0.26, 0.97, 0)", "distance_to_the_next_valence_band_eV": 0.0}, "structure": {"cell": {"a": 4.913, "b": 8.72, "c": 9.029}, "sites": [["Ti", "8c", 0.2228, 0.1548, 0.3774], ["O", "4a", 0.6933, 0, 0], ["O", "4b", 0, 0.6515, 0.25], ["F", "4b", 0, 0.0202, 0.25], ["F", "4b", 0, 0.2958, 0.25], ["F", "8c", 0.1315, 0.1848, 0.9941]], "relaxed_in": "r²SCAN+rVV10", "starting_structure": "a calculated one from the Materials Project"}, "ground_state": {"method": "r²SCAN+rVV10", "program": "dft", "energy_above_hull_meV_per_atom": 16, "magnetic_order": "none"}, "notes_on_the_results": {"notes": ["A check of the slopes at some points suggests that the interpolation makes the electrons about 8% too heavy.", "The remaining notes are on the crystal's structure and ground state.", "The crystal's relaxation began in space group P2_1 with 16 atoms in the primitive cell, and ended within 0.03 Å of the higher symmetry of space group C222_1.", "The crystal's strongest bonds, judged by their lengths, formed layers before its relaxation, and now form a three-dimensional network.", "The crystal lies 16 meV per atom above another structure of this formula, one from our own calculations in space group P3_121."], "on_the_method": {"known_error": "We have no test on bands as narrow as its electrons' and holes', whose masses depend strongly on the functional, and whose real carriers often hop as small polarons."}}, "run_times": {"this_property": ["r²SCAN+rVV10 single point with band energies, 5 runs (16 atoms, 48 k-points): from 11 s (bands at 93 k-points) to 29 s (bands at 320 k-points) on 16 vCPUs (AMD EPYC), summing to 1.8 min.", "r²SCAN+rVV10 single point with band energies (16 atoms, 48 k-points, bands at 1 k-point): 14 s on 4 vCPUs (AMD EPYC).", "BoltzTraP2, band interpolation and Boltzmann transport (16 atoms, 9 bands, 586 irreducible k-points): 9 s on 4 vCPUs (AMD EPYC).", "Together these used 30 vCPU-minutes."]}}